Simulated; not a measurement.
{"series": "Conductors on both sides of 4 atomic planes of NiAl(110)", "what_changes": "the conductor, and with it the match of the lattices", "about": "These values are gathered from the members' own records, and the series may have further members that aren't given here. A pair of members is compared in the methods that have both. The methods disagree on it if two put it in opposite orders, each by more than any stated margin, and it's otherwise too close to tell if one is within that margin. Signs are counted likewise. A percentage is null where the mean size is within the margin. Agreement between methods doesn't show that they're right.", "quantities": [{"quantity": "the specific resistance at 300 K, in fΩ m²", "methods_and_checks": ["Landauer transmission at zero bias between perfect leads, by plane-wave DFT, with every method on one structure. The value is 1/G − (1/G₁ + 1/G₂)/2, where G₁ and G₂ are the ballistic conductances of the two leads alone. This method missed its lab check. On sharp joins of 27 pairs of elemental metals, the main method differed from the resistances measured in cold, mostly sputtered multilayers by a factor of 1.8 on average, with 16 too high, and several off by over threefold. A magnet counted by a quarter of the sum of its two spins' resistances. Without the 4 pairs that mix most in those samples the mean factor was 1.6. Where two pairs' measurements differ by over 75%, it ordered them rightly 83% of the time. Through a layer of h-BN it was many orders of magnitude under the one measurement, whose transferred sheet may not have been in clean contact. We found no usable measurement for a conducting liner, a residue or a compound's join."], "members": [{"member": "Cu(111)", "note": "16:8:16 cells of Cu:NiAl:Cu, with their closest rows 10° apart and strains of up to 3.3%.", "r²SCAN": 0.494, "PBEsol": 0.475, "LAK": 0.521}, {"member": "Ir(111)", "note": "13:7:13 cells of Ir:NiAl:Ir, with their closest rows 0° apart and strains of up to 1.8%.", "r²SCAN": 1.3, "PBEsol": 1.29, "LAK": 1.33, "PBEsol+SOC": 1.34}, {"member": "Mo(110)", "note": "6:4:6 cells of Mo:NiAl:Mo, with their closest rows 16° apart and strains of up to 3.1%.", "r²SCAN": 2.58, "PBEsol": 2.47, "LAK": 2.71}, {"member": "Rh(111)", "note": "13:7:13 cells of Rh:NiAl:Rh, with their closest rows 0° apart and strains of up to 1.0%.", "r²SCAN": 1.09, "PBEsol": 1.1, "LAK": 1.09}, {"member": "Ru(0001)", "note": "13:7:13 cells of Ru:NiAl:Ru, with their closest rows 0° apart and strains of up to 1.5%.", "r²SCAN": 2.21, "PBEsol": 2.2, "LAK": 2.22}], "agreement": {"margin": 0.02, "all methods": {"on_each_member's_sign": {"agree": 5, "disagree": 0}, "on_each_pair's_order": {"agree": 10, "disagree": 0}}, "PBEsol against r²SCAN": {"on_each_member's_sign": {"agree": 5, "disagree": 0}, "on_each_pair's_order": {"agree": 10, "disagree": 0}, "mean_difference": -0.0278, "mean_absolute_difference_as_percent_of_the_mean_size": 2.1, "mean_absolute_difference_in_changes_between_members_as_percent_of_their_mean_size": 4.7}, "LAK against r²SCAN": {"on_each_member's_sign": {"agree": 5, "disagree": 0}, "on_each_pair's_order": {"agree": 10, "disagree": 0}, "mean_difference": 0.0394, "mean_absolute_difference_as_percent_of_the_mean_size": 2.6, "mean_absolute_difference_in_changes_between_members_as_percent_of_their_mean_size": 5.3}}}, {"quantity": "the work of adhesion (the least, where several interfaces were parted), in J/m²", "methods_and_checks": ["Plane-wave DFT, at 0 K, with the other methods as single points. Works of adhesion missed our lab check, on 12 similar pairs, nearly all with Cu. Clean cells at 0 K differed from the measurements, most of which were made hot, by 99% of their size on average (10 too high)."], "members": [{"member": "Cu(111)", "note": "16:8:16 cells of Cu:NiAl:Cu, with their closest rows 10° apart and strains of up to 3.3%.", "r²SCAN": 2.73, "PBEsol": 2.88, "RPBE": 2.09}, {"member": "Ir(111)", "note": "13:7:13 cells of Ir:NiAl:Ir, with their closest rows 0° apart and strains of up to 1.8%.", "r²SCAN": 4.32, "PBEsol": 4.47, "RPBE": 3.54}, {"member": "Mo(110)", "note": "6:4:6 cells of Mo:NiAl:Mo, with their closest rows 16° apart and strains of up to 3.1%.", "r²SCAN": 3.71, "PBEsol": 3.88, "RPBE": 3.1}, {"member": "Rh(111)", "note": "13:7:13 cells of Rh:NiAl:Rh, with their closest rows 0° apart and strains of up to 1.0%.", "r²SCAN": 4.14, "PBEsol": 4.34, "RPBE": 3.41}, {"member": "Ru(0001)", "note": "13:7:13 cells of Ru:NiAl:Ru, with their closest rows 0° apart and strains of up to 1.5%.", "r²SCAN": 4.13, "PBEsol": 4.33, "RPBE": 3.42}], "agreement": {"margin": 0.05, "all methods": {"on_each_member's_sign": {"agree": 5, "disagree": 0}, "on_each_pair's_order": {"agree": 9, "disagree": 0, "too_close_to_tell": 1}}, "PBEsol against r²SCAN": {"on_each_member's_sign": {"agree": 5, "disagree": 0}, "on_each_pair's_order": {"agree": 9, "disagree": 0, "too_close_to_tell": 1}, "mean_difference": 0.174, "mean_absolute_difference_as_percent_of_the_mean_size": 4.6, "mean_absolute_difference_in_changes_between_members_as_percent_of_their_mean_size": 4.2}, "RPBE against r²SCAN": {"on_each_member's_sign": {"agree": 5, "disagree": 0}, "on_each_pair's_order": {"agree": 9, "disagree": 0, "too_close_to_tell": 1}, "mean_difference": -0.694, "mean_absolute_difference_as_percent_of_the_mean_size": 18.2, "mean_absolute_difference_in_changes_between_members_as_percent_of_their_mean_size": 11.9}}}]}